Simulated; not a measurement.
{"formula": "Ba12Au5O2", "space_group": "C2/m", "property": "Bader charges", "method": {"name": "r²SCAN, with Bader's analysis of the density", "program": "our DFT code", "known_error": "In our tests on over 100 crystals, our DFT code's and VASP's mean charges of an element differed by 0.01 e in the median, and by about 0.3 e at most, in perchlorates, where our DFT code's match a calculation with all the electrons."}, "notes": ["Sites are numbered by element in the order of the structure's list, and are given only where an element's atoms differ by 0.05 e or more.", "A Bader charge is not an oxidation state: in a salt it's usually smaller, and in an alloy it also counts how the atoms share the space.", "Our own script averages the atoms' charges, and gives any maximum of the density on a bond between two like atoms of a non-metal or metalloid to those atoms.", "Electrons between the atoms, as in an electride, count as an atom's unless the density has a maximum there.", "The values leave out spin–orbit coupling."], "caution": "The crystal's structure or ground state is in some doubt; see the notes after the results.", "values": {"mean_charges_e": {"Ba": 1.0, "Au": -1.8, "O": -1.48}, "charges_of_unlike_sites_e": {"Ba1": 1.1, "Ba2": 0.65, "Ba3": 1.07, "Ba4": 1.05, "Au1": -1.7, "Au2": -1.84, "Au3": -1.81}, "mean_basin_volumes_Å3": {"Ba": 38.5, "Au": 54.6, "O": 19.1}}, "structure": {"cell": {"a": 17.03, "b": 9.016, "c": 10.604, "beta": 108.26}, "sites": [["Ba", "4i", 0.0042, 0, 0.689], ["Ba", "4i", 0.497, 0, 0.7499], ["Ba", "8j", 0.1484, 0.2723, 0.5712], ["Ba", "8j", 0.1555, 0.2503, 0.0801], ["Au", "2a", 0, 0, 0], ["Au", "4i", 0.2962, 0, 0.655], ["Au", "4i", 0.3078, 0, 0.148], ["O", "4h", 0, 0.1798, 0.5]], "relaxed_in": "r²SCAN", "starting_structure": "a calculated one from the Alexandria database"}, "ground_state": {"method": "r²SCAN", "program": "our DFT code", "energy_above_hull_meV_per_atom": 73, "magnetic_order": "none"}, "notes_on_the_results": {"notes": ["The remaining notes are on the crystal's structure and ground state.", "Started from a learned potential's guess instead, DFT relaxes the crystal into another form, with space group C2/m and 39.27 Å³ per atom, which is 4 meV per atom lower.", "Another structure of this formula, one from Alexandria in space group C2/m too but with its atoms arranged differently, lies 6 meV per atom below the crystal."]}, "run_times": {"this_property": ["Our DFT code, r²SCAN single point with Bader charges (19 atoms, 135 k-points): 56 s on 16 vCPUs (Intel Xeon)."]}}